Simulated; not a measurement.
{"material": "amorphous As₁₉Se₄₇Te₃₄", "family": "infrared chalcogenide glasses", "design": {"base": "Se", "second": "As", "second_percent": 19, "third": "Te", "third_percent": 34, "fourth": null, "fourth_percent": 0}, "nominal_atomic_percent": {"As": 19.0, "Se": 47.0, "Te": 34.0}, "method": "One cell of this glass. A learned potential (a NEP) made a melt of about 100 atoms at 1400 K. The DFT code then cooled it on r²SCAN+rVV10's own forces, from 1200 to 300 K at 14 K/ps under 0.3 GPa, at Γ, with large-core PAW datasets, a cutoff of 300 eV, a smearing of 0.15 eV, steps of 10 fs and a loose convergence of the electrons. It then relaxed the atoms and the volume at 0 K, with its usual datasets. One cell's values scatter about the glass's. The load was chosen to bring six trial glasses near their measured densities when a learned potential cooled them. So fast a quench leaves more disorder than a real glass has, and the composition may really crystallise or unmix. The DFT code calculated the cells in r²SCAN+rVV10 at Γ, without spin. A cell counts as relaxed if no force is over 0.15 eV/Å. A learned potential proposes how the ions follow a strain or a field, and directions in which it slides are pinned. That can leave one cell's modulus a fifth too high. The moduli are Voigt's averages, an upper bound. Neighbours are counted within 0.4 Å of the sum of their covalent radii but not across four-membered rings, and their means are over the atoms. The mean bond length averages each kind of bond's median. The formation energy is from the elements' crystals, in the same build and at the same cutoff but on their own k-meshes, with no correction. The electrons' responses are plain r²SCAN's. ε∞ and the Born charges are by perturbation theory, on a shifted 2×2×2 mesh. The spectrum is the DFT code's, of independent electrons on a 2×2×2 mesh, with the empty bands raised by HSE06's shift. Tauc's line is fitted where α is 100,000 to 400,000 per cm. The index is at 1550 nm, from that spectrum alone. The index leaves out the defects' absorption, below the Tauc gap or under 0.25 eV in r²SCAN. From that cut up to the foot of the range of Tauc's fit, or to 0.2 eV above the cut if that is higher, ε₂ is capped by a curve of Tauc's form, (1 − cut/E)², which is scaled to meet the spectrum there, so that ε₂ falls to zero with no step. That shape is a choice. The cut, and the share of ε₂ that the cap keeps, are the whole glass's. A nearly gapless cell's index can be a fifth from the others'. In plain r²SCAN this cell's gap is 0.97 eV at Γ, but 0.88 eV on the spectrum's mesh, so a gap at Γ overstates its band gap.", "check_against_measurements": "None of these values has been checked against measurements.", "atoms_in_the_cell": {"As": 18, "Se": 46, "Te": 33}, "density_g_per_cm3": 4.764, "youngs_modulus_gpa": null, "mean_coordination": 2.186, "mean_bond_length_angstrom": 2.519, "formation_energy_ev_per_atom": 0.04, "static_dielectric_constant": 12.691, "refractive_index": 3.064, "tauc_gap_ev": 1.242, "bulk_modulus_gpa": null, "shear_modulus_gpa": null, "electronic_dielectric_constant": 9.314, "hse06_gap_between_levels_at_gamma_ev": 1.383, "failures": [], "structure_relaxed_by_dft": {"cubic_cell_side_angstrom": 14.742, "positions_angstrom": {"As": [[14.16, 5.231, 10.928], [13.979, 10.478, 9.334], [9.491, 5.68, 1.126], [13.972, 7.638, 11.328], [11.257, 7.544, 5.004], [6.419, 11.785, 10.215], [1.723, 5.399, 10.074], [10.585, 12.543, 2.869], [8.61, 1.154, 2.249], [14.544, 9.62, 4.12], [9.229, 4.713, 10.333], [11.627, 12.919, 7.988], [4.161, 8.281, 1.232], [2.976, 0.372, 6.018], [1.302, 8.012, 12.715], [4.633, 11.706, 0.731], [6.813, 6.971, 13.719], [9.68, 11.554, 12.229]], "Se": [[6.986, 4.155, 3.696], [11.488, 6.679, 1.832], [3.477, 3.646, 7.001], [14.47, 7.265, 3.622], [12.178, 9.747, 4.508], [7.001, 10.48, 7.209], [4.944, 8.55, 13.711], [9.74, 14.595, 3.934], [13.0, 12.922, 2.747], [7.953, 13.931, 0.915], [11.843, 10.54, 8.135], [11.248, 7.183, 7.482], [14.242, 2.097, 1.634], [6.533, 3.651, 11.901], [0.931, 9.204, 6.246], [2.788, 10.303, 1.277], [6.053, 5.279, 0.505], [6.368, 12.135, 12.625], [10.418, 2.019, 0.995], [0.661, 11.191, 7.462], [2.415, 3.188, 10.69], [9.516, 8.136, 8.769], [5.176, 9.587, 4.041], [4.875, 14.342, 7.275], [13.52, 13.634, 9.354], [7.829, 10.426, 13.3], [7.619, 1.64, 9.043], [8.797, 11.528, 9.936], [4.329, 13.583, 2.303], [14.261, 4.95, 13.311], [5.641, 6.096, 3.868], [13.859, 2.502, 7.058], [2.941, 6.537, 11.803], [2.393, 6.659, 0.944], [10.122, 13.063, 0.562], [9.132, 5.088, 3.493], [1.992, 13.07, 5.077], [12.91, 13.428, 5.99], [7.992, 6.373, 9.139], [3.45, 6.01, 6.866], [8.129, 7.724, 0.885], [5.592, 6.612, 6.165], [11.215, 9.765, 11.901], [1.386, 3.202, 0.749], [14.517, 8.142, 9.06], [11.573, 2.203, 9.977]], "Te": [[8.682, 2.786, 13.85], [10.54, 6.243, 12.075], [2.791, 13.287, 9.732], [3.28, 9.578, 9.409], [12.161, 1.104, 5.774], [7.753, 2.167, 6.579], [0.53, 3.68, 5.183], [4.987, 11.352, 5.883], [9.701, 0.406, 10.02], [10.948, 4.124, 8.434], [14.175, 0.912, 12.723], [4.56, 3.3, 9.298], [5.845, 9.224, 10.256], [1.825, 13.827, 2.677], [6.78, 14.504, 5.569], [3.411, 2.795, 2.241], [3.631, 14.691, 11.964], [13.392, 12.321, 0.308], [8.512, 0.294, 12.649], [4.896, 1.279, 0.484], [13.409, 3.926, 3.213], [6.564, 10.666, 2.232], [1.49, 13.992, 13.58], [1.474, 0.433, 8.172], [8.842, 8.402, 4.53], [4.736, 3.738, 13.632], [2.145, 6.477, 3.477], [11.814, 4.116, 13.345], [13.942, 9.634, 0.216], [11.423, 8.673, 14.358], [12.502, 13.73, 11.724], [1.969, 10.356, 11.677], [8.902, 10.971, 5.569]]}}, "notes_on_the_results": {"why_null": "Values of youngs_modulus_gpa, bulk_modulus_gpa and shear_modulus_gpa that aren't known to be sound are left out."}, "run_times": ["melt and quench on a learned NEP in LAMMPS, and an anneal on PET-MAD-S 1.6, of which only 4 hot melts are used here, 6 runs (97 to 103 atoms): 700 to 792 s each on 4 vCPUs (AMD EPYC).", "r²SCAN+rVV10 dynamics in the DFT code, for one of a quench's four stages, 16 runs (97 to 103 atoms): 161 to 307 s each on one H100.", "r²SCAN+rVV10 relaxation, 4 runs (97 to 103 atoms): 186 to 811 s each on 8 vCPUs (AMD EPYC, Intel Xeon).", "r²SCAN optical spectrum and HSE06 levels in the DFT code, 4 runs (97 to 103 atoms): 152 to 358 s each on 16 vCPUs (AMD EPYC, Intel Xeon).", "r²SCAN+rVV10 elastic constants in the DFT code, with the ions' moves proposed by the learned potential PET-MAD-S 1.6, 4 runs (97 to 103 atoms): 213 to 479 s each on 16 vCPUs (AMD EPYC, Intel Xeon).", "r²SCAN response to a field in the DFT code, 3 runs (97 to 103 atoms): 25 to 26 s each on one H100.", "r²SCAN+rVV10 force constants in the DFT code, along moves proposed by the learned potential PET-MAD-S 1.6, 3 runs (97 to 103 atoms): 143 to 183 s each on 16 vCPUs (AMD EPYC, Intel Xeon)."]}